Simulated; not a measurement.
{"formula": "Ag2CdSiSe2S2", "space_group": "C2", "property": "Raman spectrum", "method": {"name": "harmonic modes at Γ, from force constants, Born charges and Raman tensors by perturbation theory in r²SCAN, with Placzek's formula for a powder's areas at 532 nm and 300 K, off resonance", "program": "The DFT code, with our own scripts for the modes, their symmetries and their areas", "known_error": "In our tests on 40 insulators, half of 110 measured Raman lines were met within 1.4%, and nine in ten within 7%; the line of largest area was the one that is measured strongest in 8 of 10 crystals (whose spectra we took from memory), and no efficiency was set against a measured one."}, "notes": ["Strongest means of largest area. Widths aren't calculated, and a narrow line may stand taller.", "Only a few kinds of bond are examined in naming a mode's motion, so it may also stretch others.", "Stability away from Γ wasn't calculated.", "The remaining notes are on the crystal's structure and ground state.", "r²SCAN puts Cu's and Ag's filled d levels too high, so such a compound's gap is typically 0.6 to 1.1 eV too narrow, and can close."], "caution": "Some of these results are doubtful; see the notes after them.", "structure": {"cell": {"a": 13.061, "b": 5.675, "c": 5.685, "beta": 115.06}, "sites": [["Ag", "4c", 0.2498, 0, 0.2875], ["Cd", "2a", 0, 0.5184, 0], ["Si", "2b", 0, 0.0255, 0.5], ["Se", "4c", 0.1207, 0.7959, 0.8344], ["S", "4c", 0.1065, 0.2337, 0.3819]], "relaxed_in": "r²SCAN", "starting_structure": "a calculated one from the Open Quantum Materials Database"}, "values": {"lines_allowed_by_symmetry": 21, "strongest_line_cm-1": 298, "strongest_line_percent_of_area": 30, "strongest_line_efficiency_1e-9_per_cm_per_sr": 1300, "total_efficiency_1e-9_per_cm_per_sr": 4500, "lines": [{"frequency_cm-1": 32, "symmetry": "B", "area_percent_of_strongest": null, "kinetic_energy_and_motion": "Ag 43%, Cd 35%, Se 15%"}, {"frequency_cm-1": 33, "symmetry": "A", "area_percent_of_strongest": null, "kinetic_energy_and_motion": "Ag 45%, Cd 33%, Se 16%"}, {"frequency_cm-1": 46, "symmetry": "A", "area_percent_of_strongest": null, "kinetic_energy_and_motion": "Ag 84%"}, {"frequency_cm-1": 60, "symmetry": "B", "area_percent_of_strongest": 15, "kinetic_energy_and_motion": "Ag 85%"}, {"frequency_cm-1": 63, "symmetry": "A", "area_percent_of_strongest": 12, "kinetic_energy_and_motion": "Ag 86%"}, {"frequency_cm-1": 76, "symmetry": "B", "area_percent_of_strongest": 14, "kinetic_energy_and_motion": "Cd 67%"}, {"frequency_cm-1": 118, "symmetry": "B", "area_percent_of_strongest": 15, "kinetic_energy_and_motion": "Se 47%, Ag 40%"}, {"frequency_cm-1": 129, "symmetry": "A", "area_percent_of_strongest": 19, "kinetic_energy_and_motion": "Se 46%, Ag 23%, Cd 20%"}, {"frequency_cm-1": 140, "symmetry": "B", "area_percent_of_strongest": 22, "kinetic_energy_and_motion": "Se 49%, Ag 28%"}, {"frequency_cm-1": 164, "symmetry": "B", "area_percent_of_strongest": 9, "kinetic_energy_and_motion": "Se 60%, Cd 24%"}, {"frequency_cm-1": 168, "symmetry": "A", "area_percent_of_strongest": 32, "kinetic_energy_and_motion": "Se 82%, Cd 15%"}, {"frequency_cm-1": 175, "symmetry": "A", "area_percent_of_strongest": 29, "kinetic_energy_and_motion": "Se 77%"}, {"frequency_cm-1": 198, "symmetry": "B", "area_percent_of_strongest": 3, "kinetic_energy_and_motion": "S 47%, Se 33%"}, {"frequency_cm-1": 231, "symmetry": "B", "area_percent_of_strongest": 26, "kinetic_energy_and_motion": "S 76%"}, {"frequency_cm-1": 250, "symmetry": "A", "area_percent_of_strongest": 26, "kinetic_energy_and_motion": "S 80%"}, {"frequency_cm-1": 260, "symmetry": "B", "area_percent_of_strongest": 4, "kinetic_energy_and_motion": "S 80%"}, {"frequency_cm-1": 262, "symmetry": "A", "area_percent_of_strongest": 7, "kinetic_energy_and_motion": "S 87%"}, {"frequency_cm-1": 298, "symmetry": "A", "area_percent_of_strongest": 100, "kinetic_energy_and_motion": "S 54%, Si 24%, Se 22%"}, {"frequency_cm-1": 396, "symmetry": "B", "area_percent_of_strongest": "<1", "kinetic_energy_and_motion": "Si 83%"}, {"frequency_cm-1": 445, "symmetry": "A", "area_percent_of_strongest": 2, "kinetic_energy_and_motion": "Si 56%, S 42%; stretches Si–S"}, {"frequency_cm-1": 493, "symmetry": "B", "area_percent_of_strongest": "<1", "kinetic_energy_and_motion": "Si 63%, S 36%; stretches Si–S"}], "optical_modes_by_where_symmetry_allows_them": {"Raman and infrared": "10A + 11B"}, "mean_electronic_permittivity": 6.47}, "ground_state": {"method": "r²SCAN", "program": "dft", "energy_above_hull_meV_per_atom": 33, "magnetic_order": "none"}, "notes_on_the_results": {"notes": ["Its lines under 50 cm⁻¹ aren't counted among the strongest, in the shares or in the efficiencies. They lie close to the laser's own line, and their areas go nearly as the inverse square of an unsure frequency. As calculated, and in percent of the strongest line above 50 cm⁻¹, those areas are 7 at 32, 13 at 33 and 11 at 46 cm⁻¹.", "In the vibration at 298 cm⁻¹, with the largest move of an atom taken as 0.1 Å, the first-order changes of length include +0.03 Å for Si–S (2.14 Å long), +0.10 Å for Si–Se (2.29 Å long), −0.08 to −0.04 Å for Ag–S (2.52 to 2.53 Å long) and −0.02 to −0.01 Å for Ag–Se (2.67 to 2.68 Å long).", "With a least direct gap of only 1.24 eV in r²SCAN, the Raman strengths are rough, and in our test a gap of 1.2 eV gave ZnO the wrong strongest line. They grow fast as a gap narrows, so any error in the gap shows in them, and a laser of 2.33 eV that is near the real gap, or above it, gives other strengths, by resonance.", "Polar modes are given at their transverse frequencies, with only the Raman area that is scattered within about 15 cm⁻¹ of those. Their longitudinal and oblique waves scatter at other frequencies, up to 518 cm⁻¹, and are left out of the lines, the total and the shares."]}, "run_times": {"this_property": ["r²SCAN DFPT Γ-point phonons, permittivity and Born charges with their ground state (8 atoms, 128 k-points, further k-points of its own for the field's response): 4.7 min on 16 vCPUs (Intel Xeon).", "r²SCAN DFPT Raman tensors and χ⁽²⁾ with their ground state (8 atoms, 4×4×4 k-mesh, 8×8×8 k-mesh for the density and further k-points of its own for the field's response): 7.1 min on 16 vCPUs (AMD EPYC).", "Together these used 3.2 vCPU-hours."]}}